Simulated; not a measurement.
{"property": "hyperfine couplings of a paramagnetic defect, as ESR and ENDOR would see them", "host": "silicon", "formula": "Si", "defect": "C on a site of Si next to Sb on a site of Si", "symbol": "C_Si–Sb_Si", "charge": 0, "spin_S": "1/2", "method": "Every coupling is calculated by DFT, and not measured, in the plane-wave PAW program VASP 6.6.1 (a patched build), with the tensors as in Szász, Hornos, Marsman and Gali (Phys. Rev. B 88, 075202). Each is under its method's name: the screened hybrid HSE06; DD-PBE0, an unscreened hybrid with a share of 1/ε∞ = 0.089 of exact exchange (with ε∞ from HSE06 in our DFT code); the meta-GGA r²SCAN; or the GGA PBEsol. With less exact exchange a trapped carrier tends to spread further. The cell has 216 sites, on r²SCAN's lattice from our DFT code, with the Γ point alone, a cutoff of 400 eV and the PAW files C, Sb_d_GW and Si_GW. The starting structure and the spin came from an earlier search over sites, shapes and spins, in r²SCAN and HSE06 in our DFT code. HSE06 relaxed it at that spin, aiming at forces under 0.05 eV/Å. Each method was then made self-consistent at that one structure and spin, from HSE06's orbitals. To show the one k-point's error, which is probably smaller in the hybrids, PBEsol was also run on a 2×2×2 Monkhorst–Pack mesh. The contact term includes VASP's perturbative term for the core's polarisation at C, which VASP finds with a GGA's potential in every method. It leaves out the frozen core's polarisation at Sb and Si. The calculation is scalar-relativistic, with no spin–orbit coupling, and so has no g shift and no orbital term. It has no vibrations either. Nuclear spins, moments and abundances are from EasySpin's table, after Stone (IAEA INDC(NDS)-0658 and 0650).", "lab_check": "For nuclei other than transition-metal guests' own, the method passed its check against 73 measured couplings of 45 centres: HSE06's median error in a coupling's size was 7%, with 65 within 30%. DD-PBE0's was 7%, r²SCAN's 10% and PBEsol's 19%. HSE06's median error in 16 measured quadrupole couplings' sizes was 8%, and 58 of 71 centres had the point group of their source's model. Signs weren't checked, and many of the measured values were read from abstracts or from others' tables. Another 8 measured centres have no finished calculation.", "known_error": "In tests in HSE06 on a few centres, the largest coupling of the atom with the most spin changed by up to 7% in a cell twice as large (5 centres, in SiC, AlN, Si₃N₄ and HfO₂), by up to 3% with a higher cutoff and finer grids (9 centres), and by under 1% when relaxed further (10). In the first two of those tests, weaker couplings changed by up to 11% and 6%. All of those were at the Γ point. For five more centres in smaller cells of InGaZnO₄, In₂O₃ and ZnO, three of them at a mean-value point, the higher cutoff and finer grids changed none by over 4%. In narrower gaps the spin reaches further, and the errors are larger: for Se⁺ in Si, in PBEsol, 512 sites on a mesh changed the nearest Si's coupling by about 20%, and a weaker one by over a factor of two. Each PAW file was tested on a few small radicals or free ions, against all-electron X2C in PySCF in the same functional, with the coupling's operator by our own code. Each isotope below has VASP's error in a for the worst test with s-like spin, and for the worst with pure p or d spin, whose a comes from polarisation alone, where there was such a test. Those errors are percentages of the all-electron HSE06 value, and a positive one lies on the side away from zero. With p or d spin, much of r²SCAN's and PBEsol's difference from HSE06 in a is this error in the core's treatment, so b and the atoms' spins compare the functionals more fairly. The field gradients weren't tested in that way. Quadrupole couplings of B, Zn, Ga, Ge and In may be somewhat off. Searching 61 defects again, with three times the random moves, found a lower state at 7 of their 183 stable charges (4%).", "definitions": "Couplings are for H = S·A·I, with the state's whole spin S, and include the sign of the isotope's magnetic moment. The isotropic part a is the contact term. The axial part b is half of the dipolar principal value of largest size, so an axial tensor has a + 2b along its axis and a − b across it. At g = 2, 28.0 MHz splits a line by 1 mT. Vzz is the electric field gradient's principal value of largest size, and η is |Vxx − Vyy|/|Vzz|. In the methods other than HSE06, b and Vzz are from the principal values whose axes lie nearest to HSE06's. An atom's spin is the net spin, in electrons, of all the space that is nearer to it than to any other atom, so a vacancy's is shared among its neighbours. The parts by angular momentum are those within its PAW sphere, which misses much of a diffuse orbital and can take in some of a neighbour's. Places are in Å from the defect's middle. They and the axes are in the Cartesian frame of the primitive cell below. A small v is a vacancy.", "structure_in_HSE06": {"in_words": "One C lies 0.44 Å from a 4-fold site of Si, with 3 Si at 1.94 Å and 1 Sb at 2.58 Å. One Sb lies on a 4-fold site of Si, with 3 Si at 2.57 to 2.58 Å and 1 C at 2.58 Å. Those two atoms are 2.58 Å apart.", "atoms_as_element_x_y_z_spin": ["C 0.75 -0.74 0.74 0.31", "Sb -0.75 0.74 -0.74 0.14", "Si 1.74 0.60 1.73 0.01", "Si -0.59 -1.73 1.73 0.01", "Si 1.74 -1.73 -0.60 0.01", "Si -2.32 2.32 0.55 0.05", "Si 0.55 2.31 -2.31 0.05", "Si -2.32 -0.55 -2.32 0.05"]}, "spin_on_all_atoms_by_element": {"HSE06": {"C": 0.31, "Sb": 0.14, "Si": 0.55}, "DD-PBE0": {"C": 0.26, "Sb": 0.13, "Si": 0.61}, "r²SCAN": {"C": 0.3, "Sb": 0.13, "Si": 0.57}, "PBEsol": {"C": 0.21, "Sb": 0.11, "Si": 0.68}, "PBEsol on the mesh": {"C": 0.23, "Sb": 0.12, "Si": 0.65}}, "isotopes": {"¹²¹Sb": {"I": "5/2", "γ/2π_MHz/T": 10.255, "Q_barn": -0.543, "natural_abundance_percent": 57.21, "tests_on_radicals": {"with s-like spin": {"all_electron_a_in_HSE06_MHz": 2781, "VASP's_error_percent": {"HSE06": 3, "r²SCAN": -2, "PBEsol": 7}}, "with pure p spin": {"all_electron_a_in_HSE06_MHz": -213, "VASP's_error_percent": {"HSE06": 0, "r²SCAN": 128, "PBEsol": -37}}, "VASP's_error_in_b_in_HSE06_percent": 0}}, "¹³C": {"I": "1/2", "γ/2π_MHz/T": 10.708, "natural_abundance_percent": 1.07, "tests_on_radicals": {"with s-like spin": {"all_electron_a_in_HSE06_MHz": 288, "VASP's_error_percent": {"HSE06": 1, "r²SCAN": 9, "PBEsol": 5}}, "with pure p spin": {"all_electron_a_in_HSE06_MHz": 83.2, "VASP's_error_percent": {"HSE06": 5, "r²SCAN": 40, "PBEsol": 19}}, "VASP's_error_in_b_in_HSE06_percent": 3}}, "²⁹Si": {"I": "1/2", "γ/2π_MHz/T": -8.465, "natural_abundance_percent": 4.6832, "tests_on_radicals": {"with s-like spin": {"all_electron_a_in_HSE06_MHz": -416, "VASP's_error_percent": {"HSE06": 1, "r²SCAN": -5, "PBEsol": 2}}, "with pure p spin": {"all_electron_a_in_HSE06_MHz": -145, "VASP's_error_percent": {"HSE06": 3, "r²SCAN": -15, "PBEsol": 8}}, "VASP's_error_in_b_in_HSE06_percent": -1}}}, "about_the_shells": "No symmetry was imposed on the runs. The approximate point group has those of the crystal's operations that keep the nearby atoms within 0.07 Å (0.2 Å in a flexible network, if its bonds match), and the main spins and their couplings within 15%, in HSE06 or on a mesh if one was run. Spins and tensors are averaged over it, since the supercell and its k-point often have less symmetry than the defect. Where they split like nuclei by more than that, the group found is too low. A shell is the nuclei of one element that lie about as far from the defect's middle and whose principal values match within about 5% of the largest, by symmetry or by chance. Its values are their mean, and its place, neighbours and axis are those of one of them. Only the defect's own atoms, those with the most spin and the most strongly coupled are given, and none that lies nearly as close to the defect's image in the next cell. The values are for one frozen structure, whose spin can be gathered on fewer atoms than ESR finds. A real centre that hops or tunnels between like distortions shows their average, and one on another of the host's sites may differ.", "approximate_point_group": "C3v", "shells": [{"nucleus": "¹²¹Sb", "count": 1, "role": "the defect's own", "place_Å": "-0.75 0.74 -0.74", "from_the_nearest_atom_with_the_most_spin_Å": 2.58, "neighbours": "3 Si at 2.57 to 2.58 Å and 1 C at 2.58 Å", "spin_on_each_atom": {"HSE06": 0.141, "DD-PBE0": 0.129, "r²SCAN": 0.13, "PBEsol": 0.112, "PBEsol on the mesh": 0.12}, "spin_in_its_sphere_in_HSE06": {"s": 0.065, "p": 0.032, "d": 0.006, "f": 0.002}, "isotropic_a_MHz": {"HSE06": 2937, "DD-PBE0": 2657, "r²SCAN": 2813, "PBEsol": 2255, "PBEsol on the mesh": 2452}, "axial_b_MHz": {"HSE06": 43.5, "DD-PBE0": 44.0, "r²SCAN": 36.5, "PBEsol": 40.3, "PBEsol on the mesh": 43.5}, "principal_values_in_HSE06_MHz": [3024, 2894, 2894], "axis_of_b_in_HSE06": "0.58 -0.58 0.58", "quadrupole_coupling_eQVzz/h_MHz": {"HSE06": -102, "DD-PBE0": -127, "r²SCAN": -106, "PBEsol": -154, "PBEsol on the mesh": -139}, "η_in_HSE06": 0.0}, {"nucleus": "¹³C", "count": 1, "role": "the defect's own and the one with the most spin in HSE06", "place_Å": "0.75 -0.74 0.74", "neighbours": "3 Si at 1.94 Å and 1 Sb at 2.58 Å", "spin_on_each_atom": {"HSE06": 0.311, "DD-PBE0": 0.263, "r²SCAN": 0.297, "PBEsol": 0.211, "PBEsol on the mesh": 0.232}, "spin_in_its_sphere_in_HSE06": {"s": 0.029, "p": 0.154}, "isotropic_a_MHz": {"HSE06": 180, "DD-PBE0": 146, "r²SCAN": 189, "PBEsol": 114, "PBEsol on the mesh": 115}, "core's_part_of_a_in_HSE06_MHz": -28.7, "axial_b_MHz": {"HSE06": 26.0, "DD-PBE0": 22.2, "r²SCAN": 25.7, "PBEsol": 17.3, "PBEsol on the mesh": 19.4}, "principal_values_in_HSE06_MHz": [232, 154, 154], "axis_of_b_in_HSE06": "0.58 -0.58 0.58"}, {"nucleus": "²⁹Si", "count": 3, "place_Å": "0.49 4.97 -4.97", "from_the_nearest_atom_with_the_most_spin_Å": 8.08, "neighbours": "4 Si at 2.36 Å", "spin_on_each_atom": {"HSE06": 0.014, "DD-PBE0": 0.015, "r²SCAN": 0.015, "PBEsol": 0.014, "PBEsol on the mesh": 0.014}, "spin_in_its_sphere_in_HSE06": {"s": 0.002, "p": 0.003}, "isotropic_a_MHz": {"HSE06": -20.8, "DD-PBE0": -21.1, "r²SCAN": -21.1, "PBEsol": -21.1, "PBEsol on the mesh": -19.1}, "axial_b_MHz": {"HSE06": -1.18, "DD-PBE0": -1.14, "r²SCAN": -1.19, "PBEsol": -1.0, "PBEsol on the mesh": -1.04}, "principal_values_in_HSE06_MHz": [-23.2, -20.0, -19.3], "axis_of_b_in_HSE06": "0.79 0.43 -0.43"}, {"nucleus": "²⁹Si", "count": 3, "place_Å": "-0.86 -4.56 4.56", "from_the_nearest_atom_with_the_most_spin_Å": 5.63, "neighbours": "4 Si at 2.35 to 2.37 Å", "spin_on_each_atom": {"HSE06": 0.01, "DD-PBE0": 0.011, "r²SCAN": 0.011, "PBEsol": 0.01, "PBEsol on the mesh": 0.01}, "spin_in_its_sphere_in_HSE06": {"s": 0.002, "p": 0.003}, "isotropic_a_MHz": {"PBEsol": -25.0, "PBEsol on the mesh": -17.8}, "axial_b_MHz": {"HSE06": -0.86, "DD-PBE0": -0.8, "r²SCAN": -0.88, "PBEsol": -0.67, "PBEsol on the mesh": -0.76}, "principal_values_in_HSE06_MHz": [-22.1, -19.7, -19.4], "axis_of_b_in_HSE06": "0.73 0.48 -0.48"}, {"nucleus": "²⁹Si", "count": 3, "place_Å": "0.55 2.31 -2.31", "from_the_nearest_atom_with_the_most_spin_Å": 4.32, "neighbours": "3 Si at 2.34 Å and 1 Sb at 2.57 Å", "spin_on_each_atom": {"HSE06": 0.048, "DD-PBE0": 0.048, "r²SCAN": 0.047, "PBEsol": 0.045, "PBEsol on the mesh": 0.048}, "spin_in_its_sphere_in_HSE06": {"s": 0.001, "p": 0.011, "d": 0.002}, "isotropic_a_MHz": {"PBEsol": -5.71, "PBEsol on the mesh": -9.12}, "axial_b_MHz": {"HSE06": -3.83, "DD-PBE0": -3.96, "r²SCAN": -3.85, "PBEsol": -3.67, "PBEsol on the mesh": -4.05}, "principal_values_in_HSE06_MHz": [-17.4, -6.31, -5.57], "axis_of_b_in_HSE06": "0.59 0.57 -0.57"}, {"nucleus": "²⁹Si", "count": 3, "place_Å": "0.52 -3.20 3.20", "from_the_nearest_atom_with_the_most_spin_Å": 3.49, "neighbours": "4 Si at 2.35 to 2.37 Å", "spin_on_each_atom": {"HSE06": 0.015, "DD-PBE0": 0.015, "r²SCAN": 0.015, "PBEsol": 0.015, "PBEsol on the mesh": 0.013}, "spin_in_its_sphere_in_HSE06": {"s": 0.001, "p": 0.001, "d": 0.001}, "isotropic_a_MHz": {"PBEsol": -10.1, "PBEsol on the mesh": -6.86}, "axial_b_MHz": {"HSE06": -0.85, "DD-PBE0": -0.78, "r²SCAN": -0.89, "PBEsol": -0.69, "PBEsol on the mesh": -0.53}, "principal_values_in_HSE06_MHz": [-14.1, -12.0, -11.2], "axis_of_b_in_HSE06": "0.87 -0.35 0.35"}, {"nucleus": "²⁹Si", "count": 3, "place_Å": "-0.89 3.62 -3.62", "from_the_nearest_atom_with_the_most_spin_Å": 6.38, "neighbours": "4 Si at 2.34 to 2.36 Å", "spin_on_each_atom": {"HSE06": 0.017, "DD-PBE0": 0.017, "r²SCAN": 0.015, "PBEsol": 0.016, "PBEsol on the mesh": 0.017}, "spin_in_its_sphere_in_HSE06": {"s": 0.001, "p": 0.001, "d": 0.002}, "isotropic_a_MHz": {"HSE06": -11.8, "PBEsol": -7.01, "PBEsol on the mesh": -4.44}, "axial_b_MHz": {"HSE06": -1.13, "DD-PBE0": -0.99, "r²SCAN": -1.04, "PBEsol": -0.78, "PBEsol on the mesh": -0.86}, "principal_values_in_HSE06_MHz": [-14.0, -11.3, -9.93], "axis_of_b_in_HSE06": "0.89 -0.32 0.32"}, {"nucleus": "²⁹Si", "count": 3, "place_Å": "1.74 -1.73 -0.60", "from_the_nearest_atom_with_the_most_spin_Å": 1.94, "neighbours": "1 C at 1.94 Å and 3 Si at 2.36 to 2.41 Å", "spin_on_each_atom": {"HSE06": 0.013, "DD-PBE0": 0.014, "r²SCAN": 0.011, "PBEsol": 0.014, "PBEsol on the mesh": 0.014}, "spin_in_its_sphere_in_HSE06": {"s": -0.001, "p": -0.002, "d": 0.004}, "isotropic_a_MHz": {"HSE06": 11.3, "DD-PBE0": 7.21, "r²SCAN": 11.4, "PBEsol": 3.28, "PBEsol on the mesh": 2.58}, "axial_b_MHz": {"HSE06": -0.58, "DD-PBE0": -0.6, "r²SCAN": -0.6, "PBEsol": -0.51, "PBEsol on the mesh": -0.45}, "principal_values_in_HSE06_MHz": [12.0, 11.7, 10.1], "axis_of_b_in_HSE06": "-0.24 0.24 0.94"}], "agreement_between_methods": {"about": "Each is against HSE06. The overlap is 1 − Σ|s − s′|/Σ(|s| + |s′|) over all atoms, and is 1 where their spins are the same. The counts and the mean are over the shells above that have a principal value of 5 MHz or more in HSE06, and the mean is of the changes' sizes, in the principal value whose axis lies nearest to that of HSE06's largest.", "DD-PBE0": {"overlap_of_the_atoms'_spins": 0.94, "shells_with_the_same_sign_of_a": "8 of 8", "same_strongest_shell": true, "mean_change_in_the_largest_principal_value_percent": 13}, "r²SCAN": {"overlap_of_the_atoms'_spins": 0.96, "shells_with_the_same_sign_of_a": "8 of 8", "same_strongest_shell": true, "mean_change_in_the_largest_principal_value_percent": 5}, "PBEsol": {"overlap_of_the_atoms'_spins": 0.86, "shells_with_the_same_sign_of_a": "8 of 8", "same_strongest_shell": true, "mean_change_in_the_largest_principal_value_percent": 29}}, "host_crystal": {"space_group": "Fd-3m", "primitive_cell_Å": ["0.0000 2.7221 -2.7221", "-2.7221 -2.7221 0.0000", "0.0000 2.7221 2.7221"], "supercell_matrix": [[-3, -6, -3], [-3, 0, 3], [-3, 0, -3]], "nearest_image_Å": 16.3}, "run_times": ["a rough start in PBEsol or PBEsol+U, an HSE06 relaxation, and the couplings in HSE06 and then in the three other methods, and in PBEsol on a mesh, in VASP (216 atoms): 10,918 s on 32 vCPUs (AMD EPYC)."]}